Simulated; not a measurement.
{"material": "amorphous Ta₆₁Ti₂₈Hf₁₁ oxide", "nominal_atomic_percent": {"Hf": 3.33, "O": 69.74, "Ta": 18.46, "Ti": 8.47}, "how_its_cells_were_made": "The learned potential PET-MAD-S 1.6 cooled 6 melts of about 98 atoms (starting temperature 3900 to 4500 K) at 85 to 99 K/ps, with its pressure corrected to DFT's, to 45% of their starting temperature, and then to 300 K in a few ps. VASP, in r²SCAN+rVV10 without spin, then relaxed each glass's atoms and volume at 0 K. Springs kept the hot anions from pairing. So fast a quench leaves more disorder than a real glass has, and the composition may really crystallise or unmix.", "cell": "Number 4 of 6. One cell's values scatter about the glass's.", "atoms_in_the_cell": {"Hf": 3, "O": 67, "Ta": 18, "Ti": 8}, "structure": {"method": "A learned potential's quench, last relaxed in r²SCAN+rVV10 by our DFT code.", "cubic_cell_side_angstrom": 10.749, "positions_angstrom": {"Hf": [[2.37, 4.97, 5.92], [9.25, 0.71, 1.57], [0.24, 5.41, 8.86]], "O": [[1.35, 7.37, 2.18], [1.78, 9.08, 4.25], [4.87, 8.88, 7.54], [3.74, 4.7, 4.39], [3.97, 2.08, 1.88], [7.69, 3.93, 4.59], [8.19, 9.52, 2.27], [2.05, 3.36, 2.94], [9.19, 1.0, 10.17], [5.96, 2.98, 0.48], [10.6, 10.14, 0.76], [6.83, 6.96, 8.39], [0.85, 0.77, 5.48], [2.69, 9.84, 2.09], [9.12, 6.6, 2.06], [1.9, 4.47, 7.99], [6.03, 1.41, 5.79], [5.47, 8.59, 2.51], [6.54, 4.25, 7.64], [9.53, 4.24, 7.83], [3.8, 0.21, 7.12], [3.59, 7.77, 9.2], [0.43, 4.92, 1.74], [2.12, 8.81, 6.79], [9.7, 5.28, 4.17], [2.82, 4.33, 0.3], [5.6, 2.63, 3.55], [3.5, 6.2, 6.95], [3.01, 1.02, 4.34], [5.06, 0.05, 1.38], [1.4, 6.36, 4.75], [8.82, 9.28, 9.44], [10.32, 7.89, 4.05], [6.06, 5.96, 3.39], [1.45, 6.5, 10.02], [7.13, 10.39, 7.55], [4.7, 5.52, 9.35], [7.71, 7.63, 4.19], [7.68, 1.53, 2.92], [7.3, 0.5, 0.76], [1.72, 1.74, 7.91], [8.97, 2.22, 5.76], [10.13, 2.46, 1.6], [8.41, 5.81, 6.36], [3.47, 10.52, 9.97], [10.03, 9.26, 5.93], [9.26, 6.19, 9.68], [6.19, 9.64, 10.04], [4.09, 2.94, 8.97], [3.73, 7.41, 4.11], [2.04, 1.86, 10.65], [8.2, 10.65, 5.04], [0.58, 3.74, 10.06], [1.52, 1.13, 2.02], [9.94, 0.48, 7.88], [5.73, 6.84, 6.05], [7.76, 4.61, 1.75], [6.68, 1.82, 9.03], [7.23, 4.8, 9.98], [3.15, 2.95, 5.86], [3.76, 7.03, 1.22], [0.51, 3.98, 5.76], [7.08, 7.48, 0.6], [1.24, 9.56, 9.02], [10.26, 10.69, 3.42], [0.35, 6.71, 7.17], [5.73, 9.43, 5.03]], "Ta": [[9.79, 0.46, 6.09], [3.63, 2.95, 3.83], [5.58, 7.56, 4.36], [1.47, 0.03, 3.61], [8.88, 9.08, 4.06], [10.36, 10.24, 9.67], [4.99, 6.95, 7.85], [5.87, 3.54, 9.26], [3.19, 6.06, 10.49], [7.46, 0.09, 9.35], [6.56, 9.21, 1.18], [1.06, 3.2, 1.22], [3.08, 9.43, 8.4], [9.44, 4.21, 5.88], [7.88, 5.49, 3.34], [5.98, 1.75, 1.78], [3.14, 0.57, 0.92], [0.81, 7.88, 5.78]], "Ti": [[2.94, 8.0, 2.58], [5.64, 10.43, 6.47], [2.25, 3.05, 9.12], [7.24, 2.08, 4.67], [8.12, 5.99, 0.38], [2.53, 1.34, 6.38], [0.07, 6.26, 2.88], [7.88, 5.52, 8.1]]}}, "density": {"method": "The volume that VASP's r²SCAN+rVV10 gave after the learned potential's quench.", "known_error": "It was 4% from the measured density (root mean square) in 45 oxide glasses and dense films.", "g_per_cm3": 7.02}, "thermal_conductivity": {"method": "Calculated by the harmonic theory of Allen and Feldman, in r²SCAN+rVV10 without spin, by our plane-wave PAW DFT code. That relaxed the cell's atoms again at its volume, to 0.003 eV/Å, and found its force constants by perturbation theory, at 500 eV and Γ. They were interpolated to 4×4×4 wavevectors, with the long-ranged forces of the Born charges. A mode's diffusivity sums its couplings to the others by the heat flux, and we gave that sum's delta function a Gaussian's standard deviation of 1.2 meV, which is four spacings of the lower half of the modes. The modes have Bose–Einstein statistics, and the structure is frozen at every temperature. Anharmonicity, the long free paths of sound waves, any electrons' heat and a film's interfaces are left out.", "known_error": "It usually reads low, and it failed its check on films. For about 55 bulk oxide glasses at room temperature, it gave a median 0.8 of the measured value, and 0.65 to 1.1 for eight in ten. About a quarter of those were measured as diffusivities, which we multiplied by our own heat capacities. For 19 oxide and nitride films the median was 0.8 too, but that range was 0.5 to 1.6, and it predicted the changes between one laboratory's films no better than assuming none. In–Zn and In–Ga–Zn oxides read 0.45 to 0.75, and no oxide of Hf or Zr could be checked. Other temperatures are nearly unchecked, and the cold values can be much lower still, as Si₃N₄'s was at 100 K.", "at_300_k_w_per_m_k": 0.747, "along_x_y_and_z_at_300_k_w_per_m_k": [0.753, 0.713, 0.774], "by_temperature_w_per_m_k": {"100 K": 0.367, "150 K": 0.506, "200 K": 0.61, "250 K": 0.688, "300 K": 0.747, "400 K": 0.824, "500 K": 0.869, "600 K": 0.897}}, "dielectric_response": {"method": "Perturbation theory in r²SCAN+rVV10 by our DFT code, on a shifted 2×2×2 mesh, with the ions' part from the harmonic modes at Γ. One soft mode can dominate that part in a cell.", "known_error": "These weren't themselves checked against measurements. In 356 oxide cells both constants were a median 2% above those of a method in VASP, whose static constant erred by about 25% against measured oxides. That one was 1.6 to 1.8 times too high for five of nine films with much La or Zr, and only 0.4 to 0.6 of the four highest measured constants, those of Nb₂O₅, SrTa₂O₆, LaLuO₃ and a bismuth borate.", "electronic_dielectric_constant": 4.62, "static_dielectric_constant": 21.0, "mean_born_charges_e": {"Hf": 5.45, "O": -2.5, "Ta": 6.06, "Ti": 5.26}}, "run_times": ["r²SCAN+rVV10 relaxation, perturbation theory with a field and Allen–Feldman sums in our DFT code (96 atoms): 574 s on 16 vCPUs (AMD EPYC)."]}